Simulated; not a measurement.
{"formula": "HgTe", "space_group": "Pnma", "property": "one free layer's structure and bands, and the energy to peel it off the crystal", "method": {"name": "r²SCAN+rVV10, with HSE06 for the gap that is marked so", "program": "dft", "known_error": "In our tests its exfoliation energies lay within the wide scatter of measurements for three crystals and 35% under the one measurement for a fourth, the gaps of 11 monolayers were on average a fifth narrower than tunnelling spectra give on a substrate (which itself narrows them), and the ionisation energies of three dichalcogenides were within 0.15 eV of the usual values on a substrate, so that with the narrow gaps their affinities came out 0.4 to 0.6 eV too large, while wide-gap BN's ionisation energy was 1.5 eV too small. Those tests were all without HSE06."}, "notes": ["Energies are for each Å² that the layer has in the crystal.", "X lies along the layer's a, and Y along its b.", "The layer's other figures leave out spin–orbit coupling.", "The layer was relaxed with about 14 Å of vacuum between its images, keeping its symmetry, and wasn't tested for distortions or unstable vibrations.", "The space group and the ground state are the bulk crystal's, as are the sizes of the errors in the later notes, though their warnings about the method hold for the layer too.", "The remaining notes are on the crystal's structure and ground state.", "With spin–orbit coupling a gap in r²SCAN+rVV10 is usually too narrow, so it needn't be nearer the real one than the gap without."], "caution": "Some of these results are doubtful; see the notes after them.", "values": {"exfoliation_energy_meV_per_Å2": null, "layer_band_gap_eV": null, "layer_spacing_in_the_crystal_Å": 4.6, "shortest_contact_between_layers_Å": 3.46}, "structure": {"free_layer": {"layer_group_in_its_standard_setting": "pm2_1n", "cell": {"a": 4.483, "b": 5.414, "gamma": 90.0}, "columns": ["element", "x", "y", "height_Å"], "atoms": [["Hg", 0.0, 0.1506, -0.476], ["Hg", 0.5, 0.6506, 0.476], ["Te", 0.5, 0.3494, -1.737], ["Te", 0.0, 0.8494, 1.737]], "relaxed_in": "r²SCAN+rVV10"}, "bulk_crystal": {"cell": {"a": 9.196, "b": 4.506, "c": 6.363}, "sites": [["Hg", "4c", 0.2028, 0.25, 0.0775], ["Te", "4c", 0.4152, 0.25, 0.7721]], "relaxed_in": "r²SCAN+rVV10", "starting_structure": "a calculated one from the Alexandria database"}}, "ground_state": {"method": "r²SCAN+rVV10", "program": "dft", "energy_above_hull_meV_per_atom": 20, "magnetic_order": "none"}, "notes_on_the_results": {"notes": ["The state of the free layer is in doubt, since its cell was still changing at our limit on its steps. So the relaxed layer's figures are unreliable, and none is given as a value. Its structure is given as its runs left it.", "The layer's gap comes out indirect, with its valence top at Γ and its conduction bottom at a point 0.4 of the way from Γ to Y, but by under 0.1 eV, too little for the method to settle.", "In HSE06, by the DFT code, at the same positions and without spin–orbit coupling, the layer's gap is 1.92 eV, direct or nearly so. The crystal's gap in HSE06 is 0.79 eV.", "In the DFT code's r²SCAN+rVV10, the layer's gap is 1.40 eV with spin–orbit coupling and 1.45 eV without.", "The shortest contact between the crystal's layers is Hg–Te, which may be partly a chemical bond, unlike those in the van der Waals crystals of our tests.", "The remaining notes are on the crystal's structure and ground state.", "The crystal lies 20 meV per atom above another structure of this formula, a measured one (COD 1537778) in space group F-43m.", "In r²SCAN+rVV10, a gap as narrow as this crystal's is often half the real one, or less."]}, "run_times": {"this_property": ["r²SCAN+rVV10 single point, 7 runs: from 11 s (4 atoms, 16 k-points, cell with vacuum) to 26 s (8 atoms, 140 k-points) on 4 vCPUs (AMD EPYC), summing to 2.1 min.", "r²SCAN+rVV10 single point (8 atoms, 140 k-points): 10 s on 16 vCPUs (AMD EPYC).", "r²SCAN+rVV10 relaxation in a fixed cell, 11 runs (4 atoms, 35 k-points, cell with vacuum): from 15 s (4 steps) to 27 s (5 steps) on 4 vCPUs (AMD EPYC), summing to 3.6 min.", "r²SCAN+rVV10 single point with band energies, 8 runs (4 atoms, cell with vacuum): from 9 s (25 k-points, bands at 7 k-points) to 26 s (24 k-points, bands at 57 k-points) on 4 vCPUs (AMD EPYC), summing to 2.2 min.", "HSE06 single point with band energies (4 atoms, 36 k-points, bands at 2 k-points): 17 s on 32 vCPUs (AMD EPYC).", "HSE06 single point with band energies (8 atoms, 72 k-points, bands at 2 k-points): 23 s on 16 vCPUs (AMD EPYC).", "r²SCAN+rVV10+SOC single point with band energies (4 atoms, 16 k-points, bands at 13 k-points, cell with vacuum): 15 s on 16 vCPUs (AMD EPYC).", "Together these used 54 vCPU-minutes."]}}